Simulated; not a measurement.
{"formula": "HoAl3", "space_group": "R-3m", "property": "electric field gradients and quadrupole couplings", "method": {"name": "r²SCAN", "program": "our DFT code", "known_error": "In our tests on 74 crystals, 83 quadrupole couplings of various elements lay typically 10% from the measured ones, and within 25% four times in five, though small ones can be far off."}, "notes": ["The gradients are for atoms at rest. Vzz is the tensor's principal value of largest size. A coupling is the size of eQVzz/h, for the isotope's tabulated quadrupole moment Q (Stone, IAEA, INDC(NDS)-0833, 2021). A site's number counts its element's sites in the structure's order.", "In our tests on five metals of lanthanides with 4f in the core, each relaxed in both codes, our DFT code's and VASP's gradients at atoms other than the lanthanide and Pt differed by up to a quarter, and small ones and their asymmetries by more.", "Any hyperfine field from the 4f moments of Ho is left out.", "The remaining notes are on the crystal's structure and ground state.", "Ho is calculated as trivalent, with its 4f electrons held in the core, so their moment and levels are left out. Its PAW file is pslibrary's, regenerated with an added f projector that was set by agreement with VASP."], "structure": {"cell": {"a": 6.127, "c": 21.019}, "sites": [["Ho", "3a", 0, 0, 0], ["Ho", "6c", 0, 0, 0.2183], ["Al", "9e", 0.5, 0, 0], ["Al", "18h", 0.1476, 0.8524, 0.5564]], "relaxed_in": "r²SCAN", "starting_structure": "a calculated one from the Materials Project"}, "values": {"sites": {"Ho1": {"Vzz_1e21_V_per_m2": null}, "Ho2": {"Vzz_1e21_V_per_m2": null}, "Al1": {"Vzz_1e21_V_per_m2": 1.81, "asymmetry": 0.36, "Vzz_axis": "at 47° to its shortest bond (to Al)", "isotope": "27Al", "quadrupole_coupling_size_MHz": 6.4, "highest_NQR_line_MHz": 1.87}, "Al2": {"Vzz_1e21_V_per_m2": 0.57, "asymmetry": 0.76, "Vzz_axis": "at 80° to its shortest bond (to Al)", "isotope": "27Al", "quadrupole_coupling_size_MHz": 2.03, "highest_NQR_line_MHz": 0.559}}}, "ground_state": {"method": "r²SCAN", "program": "our DFT code", "energy_above_hull_meV_per_atom": 0, "magnetic_order_without_4f_moments": "none"}, "notes_on_the_results": {"notes": ["In 10²¹ V/m², Vzz comes out as +5.48 (asymmetry 0.00) at Ho1 and +1.23 (asymmetry 0.00) at Ho2. That isn't given as a value, since the 4f electrons are frozen as a round shell, which leaves out their own gradient.", "By Löwdin's projections, Al1's p orbital along the axis of Vzz holds 0.62 electrons, and the two across it 0.74 each on average; Al2's p orbital along the axis of Vzz holds 0.69 electrons, and the two across it 0.73 each on average. These counts move charge from anions to cations, so they compare only between sites with like neighbours, and to about 0.03 electron. In our tests an imbalance of under 0.2 electron followed the gradient poorly."]}, "run_times": {"this_property": ["Our DFT code, r²SCAN single point with electric field gradients (12 atoms, 972 k-points): 7 s on 16 vCPUs (AMD EPYC).", "Our DFT code, r²SCAN single point with electric field gradients (12 atoms, 448 k-points): 11 s on 4 vCPUs (AMD EPYC).", "Our DFT code, r²SCAN single point (12 atoms, 448 k-points): 17 s on 4 vCPUs (AMD EPYC).", "Together these used 3.7 vCPU-minutes."]}}